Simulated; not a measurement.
{"formula": "Pb3BiV3O12", "space_group": "Cc", "property": "relaxed structure and ground state", "method": {"name": "r²SCAN", "program": "VASP 6.6.1", "in_general": "The crystal is relaxed with density functional theory in VASP, a plane-wave PAW code, using r²SCAN, a meta-GGA functional, with spin. DFT starts from a learned potential's guess (PET-MAD or PET-OMat) where that lies near the starting structure, and from the starting structure too where the guess goes far. A few collinear magnetic orders are tried wherever a moment survives, and the relaxation keeps the starting symmetry unless such an order lowers it. All this is at 0 K, for perfectly ordered crystals, without zero-point energy, spin–orbit coupling, a Hubbard U or long-range dispersion forces. VASP gives the energies, forces and stresses, and our own optimiser moves the atoms and the cell, with the stress corrected for the finite cutoff.", "caveats": ["Spin–orbit coupling, which is left out, may narrow this gap. In our tests on 266 insulators with bismuth, pooled over methods from PBE and r²SCAN to hybrids and G₀W₀, it took 0.45 eV off the gap in the median, and up to 1.7.", "The real crystal is cubic, with Pb and Bi mixed on one site. This is an ordered model of it."]}, "structure": {"cell": {"a": 10.797, "b": 15.262, "c": 9.342, "beta": 125.29}, "sites": [["Pb", "4a", 0, -0.0015, 0], ["Pb", "4a", 0.0827, 0.4219, 0.347], ["Pb", "4a", 0.0966, 0.2509, 0.6866], ["Bi", "4a", 0.3369, 0.1648, 0.3461], ["V", "4a", 0.2524, 0.3717, 0.0993], ["V", "4a", 0.3134, 0.0628, 0.9701], ["V", "4a", 0.4432, 0.3106, 0.7158], ["O", "4a", 0.0513, 0.1162, 0.1917], ["O", "4a", 0.0677, 0.3468, 0.9237], ["O", "4a", 0.1491, 0.0801, 0.7718], ["O", "4a", 0.2531, 0.3292, 0.5727], ["O", "4a", 0.2599, 0.4041, 0.2779], ["O", "4a", 0.2824, 0.0775, 0.1311], ["O", "4a", 0.3134, 0.4561, 0.0368], ["O", "4a", 0.3621, 0.2796, 0.1539], ["O", "4a", 0.3802, 0.0429, 0.4886], ["O", "4a", 0.4452, 0.1332, 0.995], ["O", "4a", 0.4794, 0.207, 0.6744], ["O", "4a", 0.4894, 0.3211, 0.9229]], "relaxed_in": "r²SCAN", "starting_structure": "a calculated one from the Materials Project", "before_relaxation": {"space_group": "Cc", "cell": {"a": 11.003, "b": 15.57, "c": 9.503, "beta": 125.3}, "sites": [["Pb", "4a", 0, 0.0002, 0], ["Pb", "4a", 0.0864, 0.4191, 0.3472], ["Pb", "4a", 0.0964, 0.2487, 0.6815], ["Bi", "4a", 0.3428, 0.1626, 0.3451], ["V", "4a", 0.2538, 0.3735, 0.096], ["V", "4a", 0.3171, 0.0626, 0.9686], ["V", "4a", 0.4443, 0.3114, 0.7163], ["O", "4a", 0.055, 0.116, 0.1949], ["O", "4a", 0.0702, 0.3467, 0.9161], ["O", "4a", 0.1553, 0.0787, 0.7672], ["O", "4a", 0.2532, 0.3279, 0.5711], ["O", "4a", 0.2575, 0.405, 0.2728], ["O", "4a", 0.2792, 0.0784, 0.1244], ["O", "4a", 0.314, 0.4598, 0.0364], ["O", "4a", 0.3662, 0.2824, 0.1552], ["O", "4a", 0.3874, 0.0427, 0.491], ["O", "4a", 0.4486, 0.1339, 0.9962], ["O", "4a", 0.4806, 0.208, 0.675], ["O", "4a", 0.4862, 0.3248, 0.9222]]}}, "values": {"volume_Å3_per_atom": 16.53, "density_g_per_cm3": 6.21, "formation_energy_eV_per_atom": -2.11, "cohesive_energy_eV_per_atom": 5.18, "band_gap_eV": 2.88, "least_direct_gap_eV": 2.98, "magnetic_order": "none"}, "notes_on_the_results": {"notes": ["Relaxed Pb₃BiV₃O₁₂: space group Cc, 38 atoms in the primitive cell, 16.53 Å³ per atom, 6.21 g/cm³", "Neighbours: Pb1 and Pb3 have 6 O at 2.31 to 2.82 Å. Pb2 has 6 O (3 at 2.31 to 2.37 and 3 at 2.68 to 2.80 Å). Bi has 6 O (3 at 2.16 to 2.19 and 3 at 2.60 to 2.65 Å). V1, V2 and V3 have 4 O at 1.69 to 1.74 Å [VO₄ tetrahedron]. O1, O8 and O11 have 1 V at 1.72 Å, 1 Pb at 2.37 to 2.41 Å and 1 Bi at 2.60 to 2.65 Å. O2, O6 and O9 have 1 V at 1.73 to 1.74 Å, 1 Bi at 2.16 to 2.19 Å (V–O–Bi 142 to 144°) and 1 Pb at 2.80 to 2.82 Å. O3, O4, O5, O7, O10 and O12 have 1 V at 1.69 to 1.71 Å and 2 Pb (1 at 2.31 to 2.40 and 1 at 2.65 to 2.79 Å). The shortest Pb–V distance is 3.68 Å and Bi–V 3.69 Å.", "Formation energy: −2.110 eV per atom, from fcc Pb (space group Fm-3m), rhombohedral Bi (space group R-3m), bcc V (space group Im-3m) and O₂ molecules.", "Magnetism: no moments survive from a start with parallel spins.", "Band gap (r²SCAN): 2.88 eV, indirect, from the zone-boundary point k = (1, 0, −0.5) to a point near k = (0, 0.49, 0). The least direct gap is 2.98 eV, at a point near k = (0.03, 1, −0.43). Spin–orbit coupling, which is left out, may narrow this gap. In our tests on 266 insulators with bismuth, pooled over methods from PBE and r²SCAN to hybrids and G₀W₀, it took 0.45 eV off the gap in the median, and up to 1.7. Here k is in the reciprocal axes of the conventional cell."]}, "run_times": {"this_calculation": ["The learned potential PET-OMat, first guess at the structure, which DFT may not use (38 atoms): 11 s on 4 vCPUs (AMD EPYC).", "VASP, r²SCAN single point, 2 runs (38 atoms): 13 min (8 k-points, spin-polarised, light settings) and 18 min (36 k-points) on 16 vCPUs.", "The learned potential PET-OMat, finite-difference Hessian to precondition DFT's relaxation (38 atoms): 21 s on 4 vCPUs (AMD EPYC).", "VASP, r²SCAN relaxation (38 atoms, 8 k-points, 6 steps): 29 min on 16 vCPUs (AMD EPYC).", "VASP, r²SCAN single point with band energies (38 atoms, 3×3×3 k-mesh, bands at 95 k-points): 1.9 h on 16 vCPUs (AMD EPYC).", "Together these used 47 vCPU-hours."]}}